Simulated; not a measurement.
{"formula": "PtCuAu2", "space_group": "P4mm", "property": "optical response and colour of a metal", "method": {"name": "r²SCAN", "program": "dft", "known_error": "In our tests on 21 metals, its reflectance near 633 nm missed the measured one by 4 percentage points in the median, but by 19 to 28 in copper, TiN and AuAl₂, and in an earlier test by 38 in VN."}, "notes": ["The spectrum is that of independent particles, without local fields or spin–orbit coupling. The free electrons' damping isn't calculated, but taken as 0.1 eV. The transitions between bands are smeared by 0.1 eV, and their lifetimes, which would smooth peaks and dips, are left out.", "A reflectance is a flat surface's at normal incidence, and the colour is that of its mirror reflection in daylight. They and ε are means over polarisations. The film is free-standing and has that mean ε, and the sunlight is AM1.5G. The sphere is far smaller than the wavelength, and a value for a range is a mean over photon energy.", "r²SCAN puts the filled d bands of Cu and Au too high, so any transitions from them begin too low, in a true metal by some tenths of an eV.", "The lowest plasmon is taken as the first energy at which ε₁ rises through zero with an ε₂ under 2, or under 5 if that zero is sharp."], "values": {"unscreened_plasma_energy_of_free_electrons_eV": 6.88, "least_unscreened_plasma_energy_over_polarisations_eV": 6.73, "polarisation_of_plasmon_and_onset": "none, as they are those of the mean ε", "lowest_plasmon_eV": null, "interband_onset_eV": null, "reflectance_percent": {"450 nm": 56, "550 nm": 63, "633 nm": 66, "650 nm": 67}, "permittivity_at_633_nm": {"ε1": -11, "ε2": 16}, "interband_ε2": {"0.5 eV": 36, "0.75 eV": 34, "1 eV": 27, "1.25 eV": 28, "1.5 eV": 21, "2 eV": 15, "3 eV": 9.2, "5 eV": 5.4}, "plasmonic_quality_−ε1/ε2_at_633_nm": 0.68, "colour_CIELAB": {"L*": 83, "a*": 0, "b*": 6, "C*": 6}, "sunlight_absorbed_by_an_opaque_piece_percent": 30, "daylight_through_a_10_nm_film_percent": 28, "width_of_hyperbolic_range_eV": 0.0, "absorption_of_a_small_sphere_in_water_um2_per_um3": {"400 to 700 nm": 21, "700 to 1350 nm": 4.1}, "mean_interband_ε2_from_800_to_2500_nm": 30}, "structure": {"cell": {"a": 2.856, "c": 7.566}, "sites": [["Pt", "1a", 0, 0, 0], ["Cu", "1b", 0.5, 0.5, 0.2164], ["Au", "1a", 0, 0, 0.4488], ["Au", "1b", 0.5, 0.5, 0.7312]], "relaxed_in": "r²SCAN", "starting_structure": "a calculated one from the Alexandria database"}, "ground_state": {"method": "r²SCAN", "program": "dft", "energy_above_hull_meV_per_atom": 33, "magnetic_order": "none"}, "notes_on_the_results": {"notes": ["The free electrons' plasma energy is 6.88 eV (7.0 across c and 6.7 along c). The mean ε₁ first rises through zero at 5.16 eV, but with an ε₂ of 5.3 that is too damped to count as a plasmon. The mean ε has no plasmon up to 24 eV.", "The mean ε₂ of the transitions between bands is already over 1 at 0.3 eV, the lowest energy that is looked at, so no onset is given.", "At 633 nm, depending on the polarisation, it reflects 69% across c and 62% along c, a contrast of 6 points by the unrounded values.", "The absorption of a small sphere of it in water has no strong, clear peak between 0.5 and 5 eV, but rises to 72 μm² per μm³ by 5 eV. The sphere's plasmon needs ε₁ near −3.5 and a small ε₂.", "From 7.44 eV to 8 eV, the highest that is looked at, ε₁ is negative for one polarisation and positive for another, and that is the widest of several such stretches. But to count as hyperbolic it has to be larger in size than ε₂ in both, and no such range is 0.05 eV wide. Within that stretch it comes nearest at 7.84 eV, where ε is −0.20 + 4.2i across c and 0.36 + 4.1i along c."]}, "run_times": {"this_property": ["r²SCAN single point with independent-particle optics (4 atoms, 968 k-points, 484-point k-mesh for the optics, 64 bands, k·p interpolation between the k-points): 60 s on 4 vCPUs (AMD EPYC)."]}}